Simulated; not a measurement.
{"formula": "HfPdAg", "space_group": "C2/m", "property": "optical response and colour of a metal", "method": {"name": "r²SCAN", "program": "dft", "known_error": "In our tests on 21 metals, its reflectance near 633 nm missed the measured one by 4 percentage points in the median, but by 19 to 28 in copper, TiN and AuAl₂, and in an earlier test by 38 in VN."}, "notes": ["The spectrum is that of independent particles, without local fields or spin–orbit coupling. The free electrons' damping isn't calculated, but taken as 0.1 eV. The transitions between bands are smeared by 0.1 eV, and their lifetimes, which would smooth peaks and dips, are left out.", "A reflectance is a flat surface's at normal incidence, and the colour is that of its mirror reflection in daylight. They and ε are means over polarisations. The film is free-standing and has that mean ε, and the sunlight is AM1.5G. The sphere is far smaller than the wavelength, and a value for a range is a mean over photon energy. The dip is the lowest clear local minimum from 390 to 750 nm, and its place is only rough.", "r²SCAN puts the filled d bands of Ag too high, so any transitions from them begin too low, in a true metal by some tenths of an eV.", "The lowest plasmon is taken as the first energy at which ε₁ rises through zero with an ε₂ under 2, or under 5 if that zero is sharp. The strongest peak of energy loss can lie far higher. Over 8 eV ε₁ often grazes zero, so the plasmon can be many eV wide, and another zero could have counted. Its energy hasn't been tested against measurement."], "caution": "The crystal's structure or ground state is in some doubt; see the notes after the results.", "structure": {"cell": {"a": 9.38, "b": 3.442, "c": 7.07, "beta": 112.23}, "sites": [["Hf", "4i", 0.0077, 0, 0.2706], ["Pd", "4i", 0.3359, 0, 0.4127], ["Ag", "4i", 0.3343, 0, 0.9215]], "relaxed_in": "r²SCAN", "starting_structure": "a calculated one from the Alexandria database"}, "values": {"unscreened_plasma_energy_of_free_electrons_eV": 4.24, "least_unscreened_plasma_energy_over_polarisations_eV": 3.92, "polarisation_of_plasmon_and_onset": "in the direction in which the crystal conducts best", "lowest_plasmon_eV": 11.33, "interband_onset_eV": null, "reflectance_percent": {"450 nm": 46, "550 nm": 44, "633 nm": 41, "650 nm": 40}, "permittivity_at_633_nm": {"ε1": 12, "ε2": 13}, "dip_in_reflectance": {"wavelength_nm": 740, "reflectance_percent": 37}, "interband_ε2": {"0.5 eV": 13, "0.75 eV": 9.9, "1 eV": 16, "1.25 eV": 17, "1.5 eV": 10, "2 eV": 13, "3 eV": 13, "5 eV": 13}, "colour_CIELAB": {"L*": 72, "a*": -2, "b*": -2, "C*": 3}, "sunlight_absorbed_by_an_opaque_piece_percent": 54, "daylight_through_a_10_nm_film_percent": 27, "width_of_hyperbolic_range_eV": 0.0, "absorption_of_a_small_sphere_in_water_um2_per_um3": {"400 to 700 nm": 11, "700 to 1350 nm": 7.3}, "mean_interband_ε2_from_800_to_2500_nm": 13}, "ground_state": {"method": "r²SCAN", "program": "dft", "energy_above_hull_meV_per_atom": 6, "magnetic_order": "none"}, "notes_on_the_results": {"notes": ["The free electrons' plasma energy is 4.24 eV (4.5 along b, 4.3 nearly perpendicular to the ab plane and 3.9 at 8° from a). The plasmon is given for light polarised in the direction in which the crystal conducts best. That polarisation's ε₁ first rises through zero at 0.89 eV, but with an ε₂ of 15 that is too damped to count as a plasmon. The lowest zero that is sharp, or has little loss, is the plasmon at 11.33 eV.", "Up to 8 eV, the mean ε₂ of the transitions between bands has local peaks of 19 at 1.1 eV, 17 at 2.6 eV and 13 at 4.8 eV. For light polarised in the direction in which the crystal conducts best, the ε₂ of the transitions between bands is already over 1 at 0.3 eV, the lowest energy that is looked at, so no onset is given. A clear window, in which it stays under 1 just above the plasmon, is looked for only where the plasmon lies under 5 eV.", "At 633 nm, depending on the polarisation, the reflectance runs from 38 to 46%, a contrast of 8 points.", "Between 0.5 and 5 eV, a small sphere of it in water absorbs with its most prominent peak at 1.50 eV, where its cross-section for each volume is 10 μm² per μm³ and ε is 0.39 + 11i for the polarisation that absorbs most. By 5 eV that cross-section has risen further, to 38. The sphere's plasmon needs ε₁ near −3.5 and a small ε₂.", "From 4.78 eV to 5.31 eV, ε₁ is negative for one polarisation and positive for another, and that is the widest of several such stretches. But to count as hyperbolic it has to be larger in size than ε₂ in both, and no such range is 0.05 eV wide. Within that stretch it comes nearest at 5.05 eV, where ε is −1.9 + 12i along b and 2.0 + 13i at 36° from a.", "The remaining notes are on the crystal's structure and ground state.", "The crystal lies 6 meV per atom above another structure of this formula, one from OQMD in space group Cmcm."]}, "run_times": {"this_property": ["r²SCAN single point with independent-particle optics (6 atoms, 600 k-points, 116 bands, k·p interpolation between the k-points): 4.4 min on 4 vCPUs (Intel Xeon)."]}}